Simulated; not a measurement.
{"formula": "Rb3YbV2O8", "space_group": "P-3m1", "property": "Bader charges", "method": {"name": "r²SCAN, with Bader's analysis of the density", "program": "our DFT code", "known_error": "In our tests on over 100 crystals, our DFT code's and VASP's mean charges of an element differed by 0.01 e in the median, and by about 0.3 e at most, in perchlorates, where our DFT code's match a calculation with all the electrons."}, "notes": ["Sites are numbered by element in the order of the structure's list, and are given only where an element's atoms differ by 0.05 e or more.", "A Bader charge is not an oxidation state: in a salt it's usually smaller, and in an alloy it also counts how the atoms share the space.", "Our own script averages the atoms' charges, and gives any maximum of the density on a bond between two like atoms of a non-metal or metalloid to those atoms.", "The values leave out spin–orbit coupling.", "The remaining notes are on the crystal's structure and ground state.", "r²SCAN binds trivalent Yb too weakly, by about 0.6 eV for each Yb atom beyond its usual error, and divalent YbCl₂ by 0.4, in our tests against measurement. It also puts Yb's filled 4f levels too high, which narrows the gap of a compound of divalent Yb or closes it.", "Beside the open 4f shell of trivalent Ce, Eu or Yb, the gap in r²SCAN usually opens at the 4f levels, and was 4 to 8 times too narrow in our tests on five oxides.", "With spin–orbit coupling a gap in r²SCAN is usually too narrow, so it needn't be nearer the real one than the gap without.", "r²SCAN can choose the wrong magnetic order, or give one to a crystal that really has none."], "caution": "The crystal's structure or ground state is in some doubt; see the notes after the results.", "values": {"mean_charges_e": {"Rb": 0.87, "Yb": 2.22, "V": 2.23, "O": -1.16}, "charges_of_unlike_sites_e": {"O1": -1.03, "O2": -1.21}, "mean_basin_volumes_Å3": {"Rb": 25.2, "Yb": 12.3, "V": 7.4, "O": 17.3}}, "structure": {"cell": {"a": 5.965, "c": 7.821}, "sites": [["Rb", "1a", 0, 0, 0], ["Rb", "2d", "1/3", "2/3", 0.2999], ["Yb", "1b", 0, 0, 0.5], ["V", "2d", "1/3", "2/3", 0.7397], ["O", "2d", "1/3", "2/3", 0.9505], ["O", "6i", 0.175, 0.825, 0.6652]], "relaxed_in": "r²SCAN", "starting_structure": "a calculated one from the Alexandria database"}, "ground_state": {"method": "r²SCAN", "program": "our DFT code", "energy_above_hull_meV_per_atom": 0, "magnetic_order": "ferromagnetic", "kind_of_order_is_decided_in_this_method": false}, "notes_on_the_results": {"notes": ["The remaining notes are on the crystal's structure and ground state.", "The magnetic order is undecided, since the lowest states are too close to rank with confidence."]}, "run_times": {"this_property": ["Our DFT code, r²SCAN single point with Bader charges (14 atoms, 288 k-points, spin-polarised): 48 s on 16 vCPUs (Intel Xeon)."]}}